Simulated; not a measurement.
{"formula": "AgBiF4", "space_group": "P4/mmm", "property": "point defect", "of": {"defect": "Ag on Bi's site"}, "method": {"name": "HSE06 supercell at one k-point, with the atoms held where r²SCAN left them after a search in PBEsol, and corrected for its size", "program": "VASP 6.6.1, with our DFT code for the band gap and the permittivities, and pydefect 0.10.1 for the correction", "known_error": "This sort of defect wasn't checked systematically, but donors' levels deeper than 0.1 eV were 0.3 eV from measured ones on average, and anion vacancies' 0.5 eV; it binds localised holes less deeply than our study in r²SCAN, by up to 2 eV in the widest gaps."}, "notes": ["Charges from 0 to −4 were calculated, in a supercell of 48 atoms whose images lie 9.8 Å apart. There, at one mean-value k-point, away from Γ, VASP relaxed 17 defect structures with PBEsol, and then, with r²SCAN, the best at each charge that the defect held. A relaxation stops, often at its first step in the second functional, once it is predicted to gain under 4 meV more in the first or 8 meV in the second, and that gain is counted. One that runs out of steps may have up to 50 meV left. The size correction (after Kumagai and Oba) uses a static permittivity of 9 to 75 by axis.", "Only the nearest neighbours are listed, so longer bonds may be left out.", "In such a compound of Bi, HSE06's gap may be too wide as well as too narrow, and the levels' depths err with it.", "The remaining notes are on the crystal's structure and ground state.", "r²SCAN puts Cu's and Ag's filled d levels too high, so such a compound's gap is typically 1 to 2 eV too narrow, and can close.", "With spin–orbit coupling a gap in r²SCAN is usually too narrow, so it needn't be nearer the real one than the gap without."], "caution": "Some of these results are doubtful; see the notes after them.", "structure": {"cell": {"a": 3.957, "c": 5.816}, "sites": [["Ag", "1a", 0, 0, 0], ["Bi", "1d", 0.5, 0.5, 0.5], ["F", "4i", 0, 0.5, 0.2734]], "relaxed_in": "r²SCAN", "starting_structure": "a calculated one, made by putting other elements into a structure from the Materials Project or the Crystallography Open Database and relaxing it with the learned potential PET-OMat"}, "values": {"host_band_gap_eV": 3.81, "stable_charges": [0, -1, -2], "further_charges_may_be_stable": true, "transition_levels": [{"charges": "0/-1", "above_valence_band_eV": null, "below_conduction_band_eV": null}, {"charges": "-1/-2", "above_valence_band_eV": 0.94, "below_conduction_band_eV": 2.87}]}, "ground_state": {"method": "r²SCAN", "program": "our DFT code", "energy_above_hull_meV_per_atom": 19, "magnetic_order": "none"}, "notes_on_the_results": {"notes": ["VASP then ran HSE06 on two of the defect's structures and on the perfect cell, with the atoms held. Those are the states that were stable in r²SCAN or might become so, with any other spin that lay lowest in PBEsol but that neither of the two could hold, and the hybrid hasn't tested any other charge. The valence-band top is the perfect cell's highest level, moved by r²SCAN's step from its k-point to the true top, and the gap of 3.8 eV is HSE06's by our DFT code. These values leave out spin–orbit coupling, which narrows the ground state's gap by 0.49 eV.", "As the Fermi level rises through the gap, the defect's charge goes from 0 to −1, then −2. (0/−1) isn't settled: at a charge of 0, a further hole may well be held like the one before it, but this method can't show by how much. (−1/−2) lies 0.94 eV above the valence-band top and 2.87 eV below the conduction-band bottom. It isn't known whether the defect can turn positive.", "Counting from the valence-band top, the study from r²SCAN's energies, in the same gap, has (0/−1) not settled; (−1/−2) at 1.97 eV. That study's energy at a charge of −1 isn't plain r²SCAN's, whose self-interaction tends to spread a carrier. The trapped hole's energy is taken from its orbital, as calculated in the same structure without that carrier.", "At a charge of −2, it has 8 F at 2.53 to 2.55 Å, where Bi had 8 F at 2.38 Å. At a charge of −1, with one unpaired electron and 61% of the atoms' spin on one Ag, it has 8 F at 2.20 to 2.67 Å, where Bi had 8 F at 2.38 Å.", "With self-interaction taken out, the study in r²SCAN traps a hole 1.97 eV from the valence-band top, at a charge of −1. Methods can differ by half an eV or more on such a carrier, even on one structure.", "At a charge of 0 at least one starting structure didn't settle, or rearranged the whole cell, and is left out. Where Ag has a partly filled d or f shell, its levels are less sure, since its structures and spins come from semilocal functionals, and a hybrid too can misplace such a shell."]}, "run_times": {"this_property": ["Our DFT code, r²SCAN single point, 2 runs (6 atoms): 4 s (96 k-points) and 6 s (392 k-points) on 4 vCPUs (AMD EPYC).", "Our DFT code, HSE06 single point with band energies (6 atoms, 108 k-points, bands at 2 k-points): 16 s on 16 vCPUs (Intel Xeon).", "Our DFT code, r²SCAN single point with band energies (6 atoms, 216 k-points, bands at 4 k-points): 4 s on 4 vCPUs (AMD EPYC).", "Our DFT code, r²SCAN DFPT Γ-point phonons, permittivity and Born charges with their ground state (6 atoms, 150 k-points, further k-points of its own for the field's response): 51 s on 4 vCPUs (Intel Xeon).", "pydefect, finite-size charge corrections, 25 runs: 2 to 4 s each on 4 vCPUs, summing to 65 s.", "Its runs, timed or not, include those on the perfect crystal, and the semilocal search for the defect's structures."]}}